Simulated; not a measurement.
{"material": "amorphous Zn₅₃Sn₃₀Si₁₇ oxide", "nominal_atomic_percent": {"O": 59.51, "Si": 6.88, "Sn": 12.15, "Zn": 21.46}, "how_its_cells_were_made": "The learned potential PET-MAD-S 1.6 cooled 6 melts of about 100 atoms (starting temperature 2900 to 3800 K) at 63 to 83 K/ps, with its pressure corrected to DFT's, to 45% of their starting temperature, and then to 300 K in a few ps. VASP, in r²SCAN+rVV10 without spin, then relaxed each glass's atoms and volume at 0 K. Springs kept the hot anions from pairing. So fast a quench leaves more disorder than a real glass has, and the composition may really crystallise or unmix.", "cell": "Number 5 of 6. One cell's values scatter about the glass's.", "atoms_in_the_cell": {"O": 59, "Si": 7, "Sn": 12, "Zn": 21}, "structure": {"method": "A learned potential's quench, last relaxed in r²SCAN+rVV10 by our DFT code.", "cubic_cell_side_angstrom": 10.699, "positions_angstrom": {"O": [[0.2, 7.65, 6.48], [9.28, 7.05, 3.04], [9.13, 3.17, 0.61], [1.09, 2.8, 4.0], [0.8, 10.58, 6.33], [3.8, 9.26, 3.79], [7.86, 7.46, 8.28], [6.56, 5.22, 6.66], [6.98, 9.81, 10.36], [9.83, 3.77, 6.11], [0.98, 5.4, 2.79], [7.53, 7.18, 0.27], [10.23, 6.16, 0.59], [9.29, 10.5, 8.05], [8.85, 9.43, 5.37], [5.51, 3.07, 7.79], [2.13, 2.78, 6.82], [2.2, 7.01, 8.17], [3.8, 0.5, 7.2], [4.02, 5.31, 7.28], [1.72, 3.66, 1.03], [3.81, 7.11, 10.2], [3.77, 9.91, 10.32], [4.22, 0.53, 1.95], [8.22, 1.91, 8.94], [3.0, 8.65, 6.35], [8.44, 6.44, 5.45], [5.3, 0.63, 4.49], [10.22, 0.66, 10.37], [1.28, 1.04, 1.76], [2.35, 1.81, 9.76], [4.8, 3.53, 5.43], [3.74, 4.04, 10.12], [3.29, 5.76, 1.58], [10.45, 8.16, 9.47], [3.99, 6.45, 4.62], [9.74, 9.15, 1.5], [1.65, 9.92, 8.72], [6.22, 6.01, 3.06], [5.96, 1.67, 0.02], [6.73, 4.3, 10.67], [2.02, 8.07, 1.25], [4.81, 7.83, 1.69], [6.58, 3.25, 2.89], [9.18, 4.15, 3.36], [5.06, 8.3, 8.18], [6.44, 0.02, 6.87], [3.3, 3.86, 3.23], [6.03, 8.44, 5.45], [0.11, 1.97, 8.18], [8.12, 1.26, 5.14], [1.39, 4.33, 9.2], [9.4, 5.02, 8.53], [2.62, 0.72, 4.08], [6.77, 9.17, 3.08], [0.79, 8.29, 3.83], [8.21, 1.07, 2.15], [10.59, 0.5, 3.65], [1.49, 5.14, 5.87]], "Si": [[1.27, 1.34, 3.4], [3.43, 7.28, 1.06], [5.23, 4.33, 6.8], [2.33, 4.65, 2.22], [9.64, 1.13, 8.96], [4.09, 0.13, 3.49], [2.27, 3.37, 10.2]], "Sn": [[0.04, 9.1, 7.79], [0.25, 7.52, 1.97], [7.06, 10.24, 4.88], [9.14, 6.76, 9.67], [2.79, 6.66, 6.23], [7.26, 2.58, 1.17], [0.57, 3.93, 7.44], [3.23, 8.62, 8.92], [9.99, 0.4, 1.59], [2.0, 1.0, 7.74], [5.22, 7.78, 3.67], [9.79, 7.8, 4.85]], "Zn": [[5.34, 3.13, 9.68], [5.23, 1.59, 6.45], [1.96, 9.44, 4.91], [0.08, 4.43, 4.46], [6.45, 8.14, 9.48], [10.09, 4.49, 1.6], [9.83, 0.52, 5.55], [5.14, 4.37, 3.61], [2.75, 3.44, 5.1], [3.22, 5.61, 9.08], [7.76, 8.85, 1.41], [8.18, 2.58, 3.86], [8.46, 4.94, 6.73], [6.91, 7.2, 6.64], [8.02, 5.66, 3.66], [6.43, 5.85, 1.12], [8.41, 3.75, 9.58], [4.78, 9.53, 6.67], [2.67, 0.46, 0.54], [5.39, 10.54, 0.5], [7.19, 0.1, 8.64]]}}, "density": {"method": "The volume that VASP's r²SCAN+rVV10 gave after the learned potential's quench.", "known_error": "It was 4% from the measured density (root mean square) in 45 oxide glasses and dense films.", "g_per_cm3": 5.34}, "thermal_conductivity": {"method": "Calculated by the harmonic theory of Allen and Feldman, in r²SCAN+rVV10 without spin, by our plane-wave PAW DFT code. That relaxed the cell's atoms again at its volume, to 0.003 eV/Å, and found its force constants by perturbation theory, at 500 eV and Γ. They were interpolated to 4×4×4 wavevectors, with the long-ranged forces of the Born charges. A mode's diffusivity sums its couplings to the others by the heat flux, and we gave that sum's delta function a Gaussian's standard deviation of 1.1 meV, which is four spacings of the lower half of the modes. The modes have Bose–Einstein statistics, and the structure is frozen at every temperature. Anharmonicity, the long free paths of sound waves, any electrons' heat and a film's interfaces are left out.", "known_error": "It usually reads low, and it failed its check on films. For about 55 bulk oxide glasses at room temperature, it gave a median 0.8 of the measured value, and 0.65 to 1.1 for eight in ten. About a quarter of those were measured as diffusivities, which we multiplied by our own heat capacities. For 19 oxide and nitride films the median was 0.8 too, but that range was 0.5 to 1.6, and it predicted the changes between one laboratory's films no better than assuming none. In–Zn and In–Ga–Zn oxides read 0.45 to 0.75, and no oxide of Hf or Zr could be checked. Other temperatures are nearly unchecked, and the cold values can be much lower still, as Si₃N₄'s was at 100 K.", "at_300_k_w_per_m_k": 0.724, "along_x_y_and_z_at_300_k_w_per_m_k": [0.686, 0.726, 0.76], "by_temperature_w_per_m_k": {"100 K": 0.427, "150 K": 0.551, "200 K": 0.632, "250 K": 0.686, "300 K": 0.724, "400 K": 0.77, "500 K": 0.796, "600 K": 0.811}}, "dielectric_response": {"method": "Perturbation theory in r²SCAN+rVV10 by our DFT code, on a shifted 2×2×2 mesh, with the ions' part from the harmonic modes at Γ. One soft mode can dominate that part in a cell.", "known_error": "These weren't themselves checked against measurements. In 356 oxide cells both constants were a median 2% above those of a method in VASP, whose static constant erred by about 25% against measured oxides. That one was 1.6 to 1.8 times too high for five of nine films with much La or Zr, and only 0.4 to 0.6 of the four highest measured constants, those of Nb₂O₅, SrTa₂O₆, LaLuO₃ and a bismuth borate.", "electronic_dielectric_constant": 3.74, "static_dielectric_constant": 12.6, "mean_born_charges_e": {"O": -1.94, "Si": 3.31, "Sn": 3.87, "Zn": 2.14}}, "run_times": ["r²SCAN+rVV10 relaxation, perturbation theory with a field and Allen–Feldman sums in our DFT code (99 atoms): 556 s on 16 vCPUs (AMD EPYC)."]}